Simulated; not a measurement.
{"formula": "Pu2HCl8", "space_group": "P-1", "property": "band gap", "method": {"name": "HSE06, without phonons or spin–orbit coupling", "program": "dft", "known_error": "We have no test on such magnets, and in our tests on four magnetic dioxides of actinides HSE06 missed the measured gap by 0.3 eV on average."}, "notes": ["HSE06 with spin–orbit coupling isn't set up here for magnets.", "Spin–orbit coupling, which is left out, splits a partly filled f shell, and may change this gap markedly.", "Coordinates of k are in the reciprocal axes of the conventional cell.", "The remaining notes are on the crystal's structure and ground state.", "A partly filled 5f shell has several states in r²SCAN, and a calculation can end in one that is up to 0.1 eV per atom above the lowest, with another gap and another ranking of the magnetic orders. An order of the 5f electrons can distort a crystal far more here than it really does: in our tests it strained a cubic one by 3.5%.", "r²SCAN puts the filled 5f levels of plutonium too high and the empty ones too low, so the real gap may be much wider than r²SCAN's, as it was by 1.5 to 2 eV in our tests of three dioxides.", "r²SCAN+rVV10 can choose the wrong magnetic order, or give one to a crystal that really has none."], "caution": "The crystal's structure or ground state is in some doubt; see the notes after the results.", "structure": {"cell": {"a": 6.679, "b": 6.695, "c": 6.934, "alpha": 74.41, "beta": 84.07, "gamma": 66.81}, "sites": [["Pu", "2i", 0.4418, 0.7197, 0.6969], ["H", "1a", 0, 0, 0], ["Cl", "2i", 0.1802, 0.0556, 0.8632], ["Cl", "2i", 0.2402, 0.5467, 0.498], ["Cl", "2i", 0.2562, 0.5015, 0.0011], ["Cl", "2i", 0.2809, 0.0532, 0.3613]], "relaxed_in": "r²SCAN+rVV10", "starting_structure": "a calculated one from the Alexandria database"}, "values": {"band_gap_eV": 0.34, "gap_type": "direct", "valence_top_at": "zone-boundary point k = (0, 0.5, 0)", "conduction_bottom_at": "zone-boundary point k = (0, 0.5, 0)", "least_direct_gap_eV": 0.34, "band_gap_with_spin_orbit_eV": null}, "ground_state": {"method": "r²SCAN+rVV10", "program": "dft", "energy_above_hull_meV_per_atom": 24, "band_gap_eV": 0.1, "band_gap_with_spin_orbit_eV": 0.0, "magnetic_order": "ferromagnetic"}, "notes_on_the_results": {"notes": ["Both edges belong to the majority spin.", "The remaining notes are on the crystal's structure and ground state.", "The crystal's relaxation began in space group C2/m with 11 atoms in the primitive cell, and didn't keep that symmetry.", "The ground state's moments on plutonium are the spins alone, without the orbital moments that spin–orbit coupling brings. The real moments on plutonium, and their order, may be quite different, or they may vanish."]}, "run_times": {"this_property": ["HSE06 single point with band energies, 3 runs (11 atoms, 3×3×3 k-mesh, spin-polarised): from 6.8 min to 18 min (both of those: bands at 10 k-points) on 16 vCPUs, summing to 35 min.", "PBEsol+U single point, 2 runs (11 atoms, 12 k-points, spin-polarised): 10 s to 2.6 min each on 4 vCPUs (Intel Xeon).", "PBEsol+U search for the lowest filling of the orbitals (11 atoms, 12 k-points, spin-polarised, light settings): 2.9 min on 4 vCPUs (Intel Xeon).", "Together these used 9.8 vCPU-hours."]}}